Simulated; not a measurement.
{"title": "On bare bixbyite Y₂O₃(111), one Y atom takes 3 Cl and then 1 N₂H₄", "sort": "ligand addition", "process": "A model of a step in thermal atomic layer etching. Materials and reagents are varied systematically, so this pair needn't be a known or workable etch.", "surface": "bare bixbyite Y₂O₃(111). The reacting atom is one of the top Y atoms, chosen for its low coordination. It starts with 5 O as neighbours.", "notation": "Each energy is that of its equation's right side less the left, so it's negative where energy is released. What isn't in square brackets is a gas.", "series": [{"series": "On oxides, a metal atom takes 3 Cl and then 1 N₂H₄", "what_changes": "the surface", "here": "bare bixbyite Y₂O₃(111)"}, {"series": "On the (111) face of a bixbyite oxide, a metal atom takes 3 Cl and then 1 N₂H₄", "what_changes": "the compound", "here": "Y₂O₃"}, {"series": "On bare bixbyite Y₂O₃(111), one Y atom takes 3 Cl and then 1 of a neutral base", "what_changes": "the ligand", "here": "N₂H₄"}, {"series": "On bare bixbyite Y₂O₃(111), one Y atom takes 3 Cl and then one N₂H₄ after another", "what_changes": "their number", "here": 1}], "method": {"slab": "The slab was cut from the bulk crystal, with 3 trilayers, of which the lowest is held. Its back is bare and relaxed. For this record DFT relaxed all but the 40 held atoms of the slab's 120 (Y₄₈O₇₂), in a periodic cell of 14.97 by 14.97 Å at 120° (1.94 nm²) that is 27.5 Å high.", "dft": "Plane-wave PAW DFT in our DFT code, with a cutoff of 570 eV (around which the plane waves fade out), the Γ point alone, Gaussian smearing of 0.02 eV and a dipole correction. Each gas is one molecule in a box, at the same cutoff. Structures were converged on r²SCAN+rVV10's own forces, to 0.03 eV/Å unless a doubt says otherwise, by our optimiser, in which a learned potential only chooses the next point. Each energy is then a single point with a search for lower electronic states, magnetic ones included. The values in HSE06-D3(BJ), rev-vdW-DF2, RPBE and ωB97M-V are such single points on r²SCAN+rVV10's structures, and not those methods' own minima or saddles. RPBE has no dispersion term, so can put a state that dispersion binds, as it does a large adsorbed molecule, far too high.", "search": "Each changed surface was searched with the potential PET-MAD-S 1.6, learned from r²SCAN without spin, with D3(BJ) added, in 480 to 1008 relaxations from random starts, short hot dynamics, ligands placed anew, hops of anions and hops of protons. Only forms in which every ligand is whole and bonded to the reacting atom, and no other metal atom has moved by over 1.6 Å, were counted. Those counts include a deeper search, from new starts and with more moves of anions, for the surface with 3 Cl on its Y atom and 3 H on its O atoms, the surface with 3 Cl and 1 N₂H₄ on its Y atom and 3 H on its O atoms and the surface without its Y atom and with 3 H in its place. Some of its starts had the Cl and OH where other ligands' searches had put them. The vacancy was also searched without the limit on moves, which gained 0.1 eV at most. Molecules' shapes and spins were searched with the learned potential OrbMol-v2. DFT relaxed the lowest one or few of each, and its own lowest is given. A lower form may exist.", "crystal": "The bulk crystal is Y₂O₃ in the space group Ia-3, relaxed in r²SCAN+rVV10, with a 3×3×3 mesh of k-points."}, "known_errors": ["This sort of step hasn't been checked against measurements on surfaces.", "A search with twice the effort and another seed led DFT to a form of one of the changed surfaces over 0.1 eV lower in 11 of 46 repeated cases (by up to 1.33 eV). Those repeats were made without any deeper search. On halides, slabs with 1.5 to 2.1 times the atoms changed 12 cases' energies by 0.076 eV on average (2.1% of their mean size), and by at most 0.22. VASP, on the same structures and where it found the same total moments, changed 26 cases' energies by 0.035 eV on average (1.3% of their mean size), and by at most 0.18. A finer k-mesh changed 24 cases' energies by 0.007 eV on average (0.2% of their mean size), and by at most 0.08.", "With two or more ligands on the atom, one search alone can miss a far lower form. ", "Molecules and crystals passed our check of the changes between like cases, against measured or tabulated enthalpies, which include the vibrations that these energies lack. r²SCAN+rVV10's mean errors, with their shares of the enthalpies' mean size, were 0.17 eV (5%) for 19 sublimations of halides, 0.10 eV (9%) for 13 gaseous dimers and adducts, 0.31 eV (33%) for 9 gas reactions that each exchange two to four F for Cl (half of it from InF₃ alone) and 0.33 eV (35%) for 4 reactions that form gaseous acetylacetonates. In the first two groups its values mostly lie above the enthalpies. On r²SCAN+rVV10's structures the four shares were 4, 8, 50 and 52% in HSE06-D3(BJ); 11, 10, 39 and 46% in rev-vdW-DF2; 43, 42, 41 and 53% in RPBE; 4, 5, 35 and 24% in ωB97M-V.", "Energies are electronic ones, extrapolated to no smearing, with no zero-point, thermal or entropy terms and no spin–orbit coupling. They hold for this slab and coverage, and the slab's size wasn't varied for this case.", "These are differences between minima. No barrier was calculated, nor any decomposition of the ligands, and each gas is the one written molecule, though some would condense or form larger ones."], "values": [{"quantity": "energy to take up the last ligand", "definition": "[the surface with 3 Cl on its Y atom and 3 H on its O atoms] + N₂H₄ → [the surface with 3 Cl and 1 N₂H₄ on its Y atom and 3 H on its O atoms]", "eV": {"r²SCAN+rVV10": -0.63, "HSE06-D3(BJ)": -0.59, "rev-vdW-DF2": -0.53, "RPBE": 0.11, "ωB97M-V": -0.66}, "agreement": "The 4 methods with dispersion agree on the sign, and span 0.13 eV, or 21% of r²SCAN+rVV10's value. RPBE, without dispersion, has the opposite sign to r²SCAN+rVV10."}, {"quantity": "energy for the atom to leave with its ligands", "definition": "[the surface with 3 Cl and 1 N₂H₄ on its Y atom and 3 H on its O atoms] → [the surface without its Y atom and with 3 H in its place] + YCl₃(N₂H₄)", "eV": {"r²SCAN+rVV10": 6.9, "HSE06-D3(BJ)": 7.02, "rev-vdW-DF2": 6.13, "RPBE": 3.61, "ωB97M-V": 7.22}, "agreement": "The 4 methods with dispersion agree on the sign, and span 1.09 eV, or 16% of r²SCAN+rVV10's value. RPBE, without dispersion, has the same sign as r²SCAN+rVV10."}, {"quantity": "energy of the whole removal from this site", "definition": "[the starting surface] + 3 HCl + N₂H₄ → [the surface without its Y atom and with 3 H in its place] + YCl₃(N₂H₄)", "eV": {"r²SCAN+rVV10": -1.76, "HSE06-D3(BJ)": -1.7, "rev-vdW-DF2": -1.56, "RPBE": -1.86, "ωB97M-V": -1.6}, "agreement": "The 4 methods with dispersion agree on the sign, and span 0.20 eV, or 11% of r²SCAN+rVV10's value. RPBE, without dispersion, has the same sign as r²SCAN+rVV10."}, {"quantity": "energy of the whole removal from the bulk crystal", "definition": "[one Y atom's share of the bulk crystal] + 3 HCl + N₂H₄ → YCl₃(N₂H₄) + 1.5 H₂O", "eV": {"r²SCAN+rVV10": -0.35, "HSE06-D3(BJ)": -0.3, "rev-vdW-DF2": -0.31, "RPBE": -0.98, "ωB97M-V": -0.22}, "agreement": "The 4 methods with dispersion agree on the sign, and span 0.13 eV, or 37% of r²SCAN+rVV10's value. RPBE, without dispersion, has the same sign as r²SCAN+rVV10."}], "notes": ["In the search for the surface with 3 Cl on its Y atom and 3 H on its O atoms, the learned potential met a form 0.67 eV below its own lowest, in which a ligand was no longer bonded to the reacting atom, and which DFT didn't calculate. That form was passed over, so the state may be metastable.", "With 3 Cl, 3 of the surface's own O have changed site. That state's energy includes this, on which the methods can differ much.", "In the search for the surface with 3 Cl and 1 N₂H₄ on its Y atom and 3 H on its O atoms, the learned potential met a form 1.03 eV below its own lowest, in which a ligand was no longer bonded to the reacting atom, and which DFT didn't calculate. That form was passed over, so the state may be metastable.", "With 3 Cl and 1 N₂H₄, 2 of the surface's own O have changed site. That state's energy includes this, on which the methods can differ much."], "states": {"about": "All of these are r²SCAN+rVV10's, unless a key names another method. An atom's number is its place in the cell, and a bonded neighbour is any atom within about 1.3 times the sum of the covalent radii. A slab's gap and edges are those of the whole thin slab at its k-points, surface states and underside included, so they aren't the material's own. Where a molecule has no bound empty level, its LUMO is a state of its box. The dipole is the whole cell's, and is positive where its positive end is on top. Numbers differ from state to state. Positions are those of the reacting atom, its ligands and their bonded neighbours, or of the atoms around a vacancy, with the vacuum along +z.", "each": [{"state": "the starting surface", "formula": "Y₄₈O₇₂", "bonded_neighbours_Å": {"Y106": "O115 2.18, O80 2.20, O111 2.24, O109 2.24, O88 2.40"}, "bonds_that_tie_it_to_the_surface_Å": {"Y106": [2.18, 2.2, 2.24, 2.24, 2.4]}, "bader_charges_e": {"Y106": 2.19}, "gap_eV": {"r²SCAN+rVV10": 3.51, "HSE06-D3(BJ)": 4.38}, "band_edges_from_the_vacuum_eV": {"r²SCAN+rVV10": {"highest_filled": -5.7, "lowest_empty": -2.19}, "HSE06-D3(BJ)": {"highest_filled": -6.37, "lowest_empty": -1.99}}, "dipole_e_Å": 0.0, "positions_Å": "O80 9.28 3.36 11.06; O88 9.46 0.75 12.39; Y106 9.36 3.00 13.22; O109 7.29 2.23 13.59; O111 9.39 5.20 13.59; O115 11.37 2.33 13.72"}, {"state": "the surface with 3 Cl on its Y atom and 3 H on its O atoms", "formula": "Y₄₈H₃O₇₂Cl₃", "other_starts_relaxed_by_dft_lie_higher_by_eV": [0.62, 0.99, 1.55, 1.57, 1.78, 1.83], "bonded_neighbours_Å": {"Y106": "O109 2.10, O111 2.15, O88 2.21, Cl125 2.77, Cl121 2.79, Cl126 2.86", "H122": "O80 0.96", "H123": "O115 0.96", "H124": "O120 0.96"}, "bonds_that_tie_it_to_the_surface_Å": {"Y106": [2.1, 2.15, 2.21]}, "ligands'_bonds_to_metal_atoms_Å": ["Cl: Cl121–Y98 2.84, Cl121–Y103 2.80, Cl121–Y106 2.79", "Cl: Cl125–Y99 2.79, Cl125–Y106 2.77, Cl125–Y107 2.94", "Cl: Cl126–Y101 2.78, Cl126–Y104 2.82, Cl126–Y106 2.86"], "rise_from_its_starting_place_Å": -0.03, "bader_charges_e": {"Y106": 2.16, "Cl121": -0.8, "Cl125": -0.8, "Cl126": -0.8, "sum over the ligands": -2.4}, "gap_eV": {"r²SCAN+rVV10": 3.58, "HSE06-D3(BJ)": 4.45}, "dipole_e_Å": 0.04}, {"state": "the surface with 3 Cl and 1 N₂H₄ on its Y atom and 3 H on its O atoms", "formula": "Y₄₈N₂H₇O₇₂Cl₃", "other_starts_relaxed_by_dft_lie_higher_by_eV": [1.55, 1.82, 1.96, 1.96], "bonded_neighbours_Å": {"Y106": "O109 2.07, O88 2.19, O111 2.24, Cl121 2.81, Cl132 2.93, Cl124 3.05, N126 2.86", "H122": "O80 0.96", "H123": "O115 0.96", "H125": "O120 0.96"}, "bonds_that_tie_it_to_the_surface_Å": {"Y106": [2.07, 2.19, 2.24]}, "ligands'_bonds_to_metal_atoms_Å": ["Cl: Cl121–Y98 2.78, Cl121–Y103 2.83, Cl121–Y106 2.81", "Cl: Cl124–Y99 2.82, Cl124–Y106 3.05", "N₂H₄: N126–Y106 2.86, N127–Y107 2.53", "Cl: Cl132–Y101 2.76, Cl132–Y104 2.74, Cl132–Y106 2.93"], "rise_from_its_starting_place_Å": 0.15, "bader_charges_e": {"Y106": 2.15, "Cl121": -0.8, "Cl124": -0.8, "N126": -0.76, "Cl132": -0.8, "sum over the ligands": -2.38}, "gap_eV": {"r²SCAN+rVV10": 3.55, "HSE06-D3(BJ)": 4.41}, "band_edges_from_the_vacuum_eV": {"r²SCAN+rVV10": {"highest_filled": -5.53, "lowest_empty": -1.98}, "HSE06-D3(BJ)": {"highest_filled": -6.2, "lowest_empty": -1.79}}, "dipole_e_Å": 0.18, "positions_Å": "O80 11.19 8.82 14.32; O88 9.55 0.85 12.46; Y98 13.40 3.16 12.95; Y99 7.52 -0.21 13.18; Y101 11.39 6.72 13.08; Y103 11.37 -0.14 13.41; Y104 7.54 6.71 13.18; Y106 8.96 2.75 13.38; Y107 5.28 3.31 13.21; O109 7.04 2.00 13.09; O111 9.23 3.47 11.27; O115 9.70 -1.52 14.33; O120 1.79 -1.03 14.24; Cl121 11.40 2.38 14.71; H122 11.31 8.81 15.27; H123 9.42 -1.30 15.22; Cl124 8.38 0.81 15.66; H125 1.86 -0.83 15.18; N126 7.29 3.70 15.50; N127 6.05 2.98 15.59; H128 7.04 4.68 15.46; H129 7.87 3.53 16.32; H130 5.59 3.13 16.49; H131 6.30 1.99 15.54; Cl132 9.49 5.37 14.56"}, {"state": "N₂H₄", "formula": "N₂H₄", "other_starts_relaxed_by_dft_lie_higher_by_eV": [0.12], "bader_charges_e": {"N1": -0.69}}, {"state": "the surface without its Y atom and with 3 H in its place", "formula": "Y₄₇H₃O₇₂", "other_starts_relaxed_by_dft_lie_higher_by_eV": [0.07, 0.17], "bonded_neighbours_Å": {"H120": "O108 0.97", "H121": "O110 0.96", "H122": "O114 0.96", "O80": "Y60 2.18, Y53 2.19, Y68 2.25", "O108": "H120 0.97, Y106 2.28, Y99 2.29", "O88": "Y99 2.20, Y68 2.22, Y103 2.22", "O114": "H122 0.96, Y103 2.25, Y98 2.29", "O110": "H121 0.96, Y104 2.28, Y101 2.30"}, "gap_eV": {"r²SCAN+rVV10": 3.47, "HSE06-D3(BJ)": 4.33}, "dipole_e_Å": 0.17, "positions_Å": "O80 9.27 3.40 10.96; O88 9.50 0.53 12.39; O108 7.21 2.18 13.59; O110 9.44 5.61 14.13; O114 11.70 2.14 14.16; H120 8.04 2.54 13.25; H121 9.41 4.77 14.59; H122 11.26 2.61 14.87"}, {"state": "YCl₃(N₂H₄)", "formula": "YN₂H₄Cl₃", "bonded_neighbours_Å": {"Y1": "N5 2.42, Cl2 2.46, Cl4 2.46, Cl3 2.48"}, "bader_charges_e": {"Y1": 2.13, "Cl2": -0.74, "Cl3": -0.74, "Cl4": -0.74, "N5": -0.8}, "homo_lumo_gap_eV": {"r²SCAN+rVV10": 5.87, "HSE06-D3(BJ)": 6.55}, "positions_Å": "Y1 7.53 8.01 8.49; Cl2 7.07 7.77 6.09; Cl3 6.17 9.50 9.95; Cl4 8.91 6.29 9.58; N5 9.34 9.60 8.58; N6 8.81 10.92 8.33; H7 10.00 9.40 7.83; H8 9.86 9.53 9.46; H9 8.03 11.04 8.95; H10 9.51 11.62 8.55"}, {"state": "HCl", "formula": "HCl", "bonded_neighbours_Å": {"H1": "Cl2 1.28"}, "bader_charges_e": {"H1": 0.29, "Cl2": -0.29}}, {"state": "H₂O", "formula": "H₂O", "bonded_neighbours_Å": {"H1": "O2 0.96"}, "bader_charges_e": {"H1": 0.57, "O2": -1.14}}]}, "run_times": ["r²SCAN+rVV10 relaxation in our DFT code, with the learned potential PET-MAD choosing the steps, 19 runs (120 to 132 atoms): 65 to 313 s each on 16 vCPUs (AMD EPYC, Intel Xeon).", "r²SCAN+rVV10 single point in our DFT code, with a search for lower electronic states, 19 runs (120 to 132 atoms): 119 to 553 s each on 16 vCPUs (AMD EPYC, AMD EPYC 9755, Intel Xeon, Intel Xeon 6975P-C).", "search for low forms with the learned potential PET-MAD and D3(BJ), 23 runs (122 to 150 atoms): 953 to 6,409 s each on 16 vCPUs (AMD EPYC, Intel Xeon).", "search for low forms with the learned potential PET-MAD and D3(BJ) (120 atoms): 2,345 s on 32 vCPUs (AMD EPYC).", "rev-vdW-DF2 single point in our DFT code, with a search for lower electronic states, 5 runs (120 to 132 atoms): 70 to 167 s each on 16 vCPUs (AMD EPYC, Intel Xeon).", "RPBE single point in our DFT code, with a search for lower electronic states, 5 runs (120 to 132 atoms): 60 to 105 s each on 16 vCPUs (AMD EPYC, Intel Xeon).", "HSE06-D3(BJ) single point in our DFT code, with a search for lower electronic states, 3 runs (120 to 122 atoms): 18 to 21 s each on one H200.", "ωB97M-V single point in our DFT code, with a search for lower electronic states, 2 runs (120 to 122 atoms): 44 to 51 s each on one H200.", "HSE06-D3(BJ) single point in our DFT code, with a search for lower electronic states, 2 runs (126 to 132 atoms): 24 to 26 s each on one H100.", "ωB97M-V single point in our DFT code, with a search for lower electronic states, 3 runs (122 to 132 atoms): 58 to 68 s each on one H100.", "search for a molecule's low forms with the learned potential OrbMol-v2, 4 runs (2 to 10 atoms): 8 to 19 s each on 8 vCPUs (AMD EPYC).", "r²SCAN+rVV10 relaxation of a molecule in our DFT code, with the learned potential OrbMol-v2 choosing the steps, 5 runs (2 to 10 atoms): 13 to 40 s each on 16 vCPUs (AMD EPYC, Intel Xeon).", "r²SCAN+rVV10 single point of a molecule in our DFT code, with a search for lower electronic states, 5 runs (2 to 10 atoms): 27 to 108 s each on 8 vCPUs (AMD EPYC, AMD EPYC 9755).", "rev-vdW-DF2 single point of a molecule in our DFT code, with a search for lower electronic states, 4 runs (2 to 10 atoms): 18 to 52 s each on 8 vCPUs (AMD EPYC, Intel Xeon).", "RPBE single point of a molecule in our DFT code, with a search for lower electronic states, 4 runs (2 to 10 atoms): 9 to 26 s each on 8 vCPUs (AMD EPYC, Intel Xeon).", "HSE06-D3(BJ) single point of a molecule in our DFT code, with a search for lower electronic states, 3 runs (2 to 6 atoms): 17 to 21 s each on 8 vCPUs (AMD EPYC).", "ωB97M-V single point of a molecule in our DFT code, with a search for lower electronic states, 3 runs (2 to 6 atoms): 60 to 74 s each on 8 vCPUs (AMD EPYC).", "HSE06-D3(BJ) single point of a molecule in our DFT code, with a search for lower electronic states (10 atoms): 16 s on one H100.", "ωB97M-V single point of a molecule in our DFT code, with a search for lower electronic states (10 atoms): 23 s on one H100.", "r²SCAN+rVV10 single point of the bulk crystal in our DFT code, with a search for lower electronic states (40 atoms): 28 s on 16 vCPUs (AMD EPYC).", "rev-vdW-DF2 single point of the bulk crystal in our DFT code, with a search for lower electronic states (40 atoms): 12 s on 16 vCPUs (AMD EPYC).", "RPBE single point of the bulk crystal in our DFT code, with a search for lower electronic states (40 atoms): 16 s on 16 vCPUs (AMD EPYC).", "HSE06-D3(BJ) single point of the bulk crystal in our DFT code, with a search for lower electronic states (40 atoms): 26 s on one H200.", "ωB97M-V single point of the bulk crystal in our DFT code, with a search for lower electronic states (40 atoms): 66 s on one H200."]}